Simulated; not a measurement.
{"formula": "Ti5GaSn3", "space_group": "P6_3/mcm", "property": "magnetic ground state among collinear orders", "method": {"name": "r²SCAN", "program": "dft", "known_error": "On metals with no moment on V to Ni or in an f shell in our tests, it told rightly whether a magnet has a net moment or is an antiferromagnet in 4 of 7, gave moments to 7 of 18 that have no magnetic order, and made weak magnets' moments several times too large. Its competing phases and elements may have used any of our builds. Put on one zero, their energies agreed within 0.13 meV per atom in nine of ten, but about one magnetic run in fifty ended in another state."}, "notes": ["The moments are spins alone, and a site's is that within a sphere whose radius is about 0.4 of its atom's shortest bond.", "A label such as Ti1 counts that element's sites, in the structure's order.", "The values with spin–orbit coupling rest on a further run, with no atom moved and the spins started along c. All the others leave it out."], "caution": "Some of these results are doubtful; see the notes after them.", "values": {"magnetic_order": "antiferromagnetic", "kind_of_order_is_decided_in_this_method": true, "net_moment_μB_per_formula_unit": 0.0, "site_moments_μB": {"Ti1": [0.3, -0.3], "Ti2": [0.06, -0.06, 0.0]}, "with_spin_orbit": {"sizes_of_spin_moments_μB": {"Ti": {"from": 0.0, "to": 0.29}}}, "without_it_on_the_same_k_points": {"sizes_of_spin_moments_μB": {"Ti": {"from": 0.0, "to": 0.29}}}, "list_of_orders": [{"order": "the ground state's order (spins opposed in half of the Ti1–Ti1 pairs at 2.79 Å and none at 4.74 Å)", "energy_meV_per_magnetic_atom": -6.6}, {"order": "spins opposed in half of the Ti1–Ti1 pairs at 2.79 Å and 1/3 at 4.74 Å", "energy_meV_per_magnetic_atom": -2.9}, {"order": "spins opposed in none of the Ti1–Ti1 pairs at 2.79 Å and 1/3 at 4.74 Å (0.5 μB on Ti)", "energy_meV_per_magnetic_atom": -1.6}, {"order": "parallel spins (0.6 μB on only half of the Ti)", "energy_meV_per_magnetic_atom": -1.1}, {"order": "parallel spins (0.5 μB on Ti)", "energy_meV_per_magnetic_atom": 0}]}, "structure": {"cell": {"a": 8.217, "c": 5.557}, "sites": [["Ti", "4d", "1/3", "2/3", 0], ["Ti", "6g", 0.2668, 0, 0.25], ["Ga", "2b", 0, 0, 0], ["Sn", "6g", 0.6116, 0, 0.25]], "relaxed_in": "r²SCAN", "starting_structure": "a calculated one from the Alexandria database"}, "ground_state": {"method": "r²SCAN", "program": "dft", "energy_above_hull_meV_per_atom": 0}, "notes_on_the_results": {"notes": ["By their coarse meshes of k-points, the list's energies can be several meV off.", "Spins are opposed in half of the Ti1–Ti1 pairs at 2.78 Å. The spins form (001) layers 2.8 Å apart, two up and two down. DFT often gives a metal weak moments that the real one lacks, so this one's may not be real.", "This is the lowest state found from 14 collinear starts. The list's distances and energies, per magnetic atom, are from rougher runs with fewer k-points, on the structure relaxed from parallel spins. With the two compared states relaxed and with the full k-points, this state lies 6.1 meV per magnetic atom below the state that is the list's zero. The list leaves out further states, from −0.9 up. The atoms that count as magnetic here are 2/5 of the Ti."]}}